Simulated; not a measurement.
{"material": "amorphous SiO₂/largely crystalline HfO₂ with an oxide layer of 75% Ba and 25% Ge", "family": "dipole layers between amorphous silica and largely crystalline hafnia", "design": {"dopant": "Ba", "codopant": "Ge", "share": 25}, "added_cations_1e14_per_cm2": {"Ba": 5.44, "Ge": 1.81}, "method": "Learned potentials made this structure. NEP89 quenched the two films, and PET-MAD relaxed them, and then, with every mass set to 25 u, melted the middle of the stack at 5000 K, held it at 3200 K for 4.5 ps, cooled it to 1400 K in 9 ps and then to 100 K, and relaxed it. r²SCAN at 500 eV (PAW, Γ point, dipole correction) then relaxed it for up to 12 steps, towards 0.12 eV/Å. Atoms tagged 0 stayed where the potentials put them, and those tagged 2 moved as one body. The undoped stacks' and crystalline oxides' values were calculated beforehand in the DFT code, with the same PAW files. A threshold shift is the vacuum step of a blank, which is the same stack with a layer of HfO₂, less this stack's.", "check_against_measurements": "This method missed its check: for six elements, differences between mean shifts were 0.32 V off, where 0.25 was allowed and predicting no change gives 0.44. That supports a large change's direction, and not its size. The other quantities are unchecked. No measured shift was compared for Ba. No measured shift was compared for Ge.", "limits": "There is no silicon channel, gate metal or fixed charge, and the layer was put at the interface by hand. The potentials have no explicit long-range electrostatics. PET-MAD's energies favour large dipoles more than r²SCAN's do, so it probably exaggerates differences between layers. The slab's free faces can set its gap. The melt's height is fixed by an assumed volume for each oxide, which the added thickness mostly repeats.", "note": "This is one small glass. Its step scatters from glass to glass by 0.6 to 1.2 V, depending on the layer, so only the mean of many is a prediction. A state's shares are as the DFT code divides it among the atoms, and another division would give other shares.", "zero_of_the_shifts": "The blank only adds HfO₂ to HfO₂, which should shift nothing, yet its vacuum step lies 0.26 ± 0.05 V from that of the stack with no layer, for an unknown cause. So the zero of these shifts is unsure by about that much, and those from the blank were mostly more negative than the measured ones.", "threshold_shift_of_all_cells_V": {"mean": -1.152, "standard_error": 0.093, "cells": 126, "mean_from_the_stack_with_no_layer": -0.889}, "left_out_of_the_mean_because": "the gap was under 0.2 eV", "r2SCAN": {"vacuum_step_hafnia_less_silica_eV": 0.179, "slab_gap_eV": 0.101, "highest_filled_state_shares": {"Si": 0.05, "O": 0.48, "Hf": 0.42, "Ge": 0.01, "Ba": 0.05}, "lowest_empty_state_shares": {"Si": 0.14, "O": 0.63, "Hf": 0.18, "Ge": 0.0, "Ba": 0.05}, "threshold_shift_V": -1.723, "largest_force_left_eV_per_angstrom": 0.675, "dopants": {"Ba": {"effective_coordination_number": 5.45, "oxygen_bond_angstrom": 2.717, "share_of_its_oxygens_on_Si": 0.14, "share_of_its_oxygens_on_Hf": 0.86}, "Ge": {"effective_coordination_number": 3.97, "oxygen_bond_angstrom": 1.762, "share_of_its_oxygens_on_Si": 0.12, "share_of_its_oxygens_on_Hf": 0.88}}, "Si_O_Si_bridges": 46, "oxygens_on_one_Si": 4, "O_O_bonds": 1}, "structure_from_the_learned_potentials": {"cell_angstrom": [10.5, 10.5, 29.0], "elements": "Si O Si Si Si O O O O Si O O Si O O O O O Si O O Si O O Si Si O Si O Si O O O O Si O O Si O Si O O O Si Si O Si Si Si O Si O O O Si O O O O O O O O Si O O O O O Si O O Hf O Hf O O O O O O Hf O O O Hf Hf O Hf O O Hf Hf Hf O O Hf O Hf O O Hf Hf Hf O Hf O O O Hf O O Hf Hf Hf O O O O O O Hf O O Hf O O O O O O O O O O Hf O O Hf Hf O O O O O Ge O Ba Ba O Ba Ba Ba Ge O O O O O O O Ba", "tags": "000010011100010000011100110110011101101110000110110000111001101111001000221212122212212122222111211121122122221122122121122111222221111112111111111111111111111111", "positions_angstrom": [[8.664, 9.329, 6.021], [10.185, 8.838, 5.96], [7.684, 6.596, 5.874], [7.259, 2.282, 8.3], [8.816, 8.647, 11.039], [2.057, 10.131, 5.942], [5.978, 1.662, 7.506], [2.906, 5.482, 11.101], [4.6, 7.479, 11.654], [2.811, 2.38, 8.842], [9.453, 3.037, 5.027], [3.985, 9.291, 7.417], [4.941, 5.082, 6.047], [10.256, 0.143, 9.057], [10.035, 4.465, 7.276], [1.264, 8.725, 8.006], [8.048, 9.364, 7.541], [1.68, 3.224, 8.073], [7.469, 8.053, 8.34], [3.545, 9.89, 12.324], [3.587, 7.284, 9.249], [1.96, 9.921, 12.01], [6.226, 5.941, 5.531], [8.746, 0.332, 5.411], [5.281, 4.361, 8.946], [4.071, 6.443, 10.534], [8.416, 2.32, 7.185], [9.248, 0.871, 10.095], [4.158, 3.225, 9.15], [5.539, 1.998, 5.96], [4.389, 0.881, 5.69], [0.687, 6.19, 12.307], [10.204, 8.273, 10.217], [7.858, 1.432, 9.53], [3.386, 0.126, 6.731], [2.231, 1.975, 10.285], [0.605, 4.996, 9.804], [2.026, 5.938, 5.895], [8.458, 4.002, 13.544], [4.795, 9.142, 11.574], [6.778, 3.715, 8.931], [6.88, 1.986, 5.038], [7.811, 8.13, 5.273], [4.512, 8.522, 8.718], [0.859, 4.606, 8.19], [8.849, 10.278, 11.232], [1.107, 2.153, 11.403], [1.22, 8.806, 6.384], [1.346, 5.11, 11.281], [5.299, 5.392, 10.228], [9.922, 4.499, 5.647], [8.8, 5.603, 5.252], [1.813, 5.718, 7.496], [5.887, 7.891, 8.2], [1.226, 7.279, 13.482], [10.056, 2.069, 10.868], [6.168, 9.473, 12.272], [4.932, 5.23, 7.651], [3.539, 5.602, 5.429], [1.827, 9.692, 10.408], [1.322, 0.892, 12.418], [0.9, 5.006, 5.131], [4.755, 9.508, 9.988], [0.652, 9.296, 9.371], [7.74, 8.078, 9.931], [8.503, 7.949, 12.427], [4.967, 3.49, 5.736], [1.839, 7.519, 5.642], [1.163, 8.777, 12.812], [8.409, 1.913, 5.614], [7.998, 6.759, 7.488], [3.024, 1.074, 7.975], [6.205, 5.19, 22.447], [7.317, 3.44, 22.156], [5.016, 10.448, 19.761], [10.038, 10.437, 21.959], [0.686, 8.722, 20.376], [7.648, 1.69, 23.97], [8.437, 1.57, 16.777], [4.839, 1.687, 23.922], [10.037, 3.432, 21.955], [3.541, 10.437, 23.546], [6.238, 3.469, 18.302], [2.069, 10.436, 22.154], [7.318, 10.442, 22.157], [0.583, 8.537, 16.58], [0.953, 1.687, 22.436], [6.019, 5.257, 20.374], [0.955, 8.687, 22.438], [2.397, 8.688, 23.968], [2.396, 1.69, 23.962], [8.793, 3.437, 23.544], [0.955, 5.186, 22.437], [9.821, 3.76, 19.786], [6.113, 1.672, 20.311], [6.884, 6.471, 14.201], [6.206, 8.691, 22.445], [5.603, 0.574, 17.945], [10.308, 6.984, 19.766], [8.838, 1.918, 19.76], [4.789, 10.44, 21.963], [7.08, 6.833, 19.583], [5.129, 4.941, 17.153], [8.792, 10.439, 23.546], [7.65, 5.188, 23.973], [0.092, 1.821, 16.765], [10.091, 1.688, 23.915], [4.839, 5.188, 23.921], [2.067, 6.937, 22.155], [6.203, 1.69, 22.446], [5.015, 3.613, 15.731], [0.873, 7.221, 18.069], [3.542, 6.936, 23.547], [3.539, 3.437, 23.546], [9.626, 10.216, 19.848], [10.036, 6.936, 21.955], [4.839, 8.687, 23.918], [9.095, 8.009, 16.667], [2.396, 5.187, 23.967], [1.245, 3.652, 12.007], [2.546, 8.857, 15.988], [8.795, 6.937, 23.546], [7.649, 8.693, 23.972], [0.846, 1.349, 20.134], [4.925, 3.481, 19.874], [3.643, 1.871, 19.753], [4.788, 6.937, 21.962], [10.091, 5.185, 23.912], [4.788, 3.437, 21.963], [2.068, 3.439, 22.15], [10.091, 8.682, 23.914], [10.222, 10.353, 15.684], [8.676, 8.158, 19.808], [6.501, 6.355, 17.791], [4.953, 8.66, 14.647], [6.839, 8.38, 13.863], [3.874, 4.684, 18.676], [7.317, 6.941, 22.162], [8.503, 9.884, 16.712], [7.296, 1.724, 18.455], [2.029, 1.401, 17.432], [7.914, 10.247, 18.671], [7.42, 9.852, 15.05], [0.777, 5.192, 20.304], [0.129, 2.726, 15.146], [3.619, 7.717, 15.214], [7.212, 3.536, 12.833], [8.254, 5.353, 11.51], [4.172, 0.798, 15.913], [10.288, 3.471, 17.93], [9.003, 5.412, 15.805], [3.251, 7.151, 19.607], [5.032, 4.824, 13.62], [2.249, 0.983, 19.131], [2.794, 6.928, 13.801], [3.148, 9.918, 19.213], [4.066, 6.356, 16.175], [8.752, 5.479, 19.528], [10.479, 10.046, 18.077], [5.84, 8.582, 20.123], [0.394, 7.23, 14.844], [8.848, 1.496, 13.761]]}, "structure_after_r2SCAN": {"cell_angstrom": [10.5, 10.5, 29.0], "elements": "Si O Si Si Si O O O O Si O O Si O O O O O Si O O Si O O Si Si O Si O Si O O O O Si O O Si O Si O O O Si Si O Si Si Si O Si O O O Si O O O O O O O O Si O O O O O Si O O Hf O Hf O O O O O O Hf O O O Hf Hf O Hf O O Hf Hf Hf O O Hf O Hf O O Hf Hf Hf O Hf O O O Hf O O Hf Hf Hf O O O O O O Hf O O Hf O O O O O O O O O O Hf O O Hf Hf O O O O O Ge O Ba Ba O Ba Ba Ba Ge O O O O O O O Ba", "tags": "000010011100010000011100110110011101101110000110110000111001101111001000221212122212212122222111211121122122221122122121122111222221111112111111111111111111111111", "positions_angstrom": [[8.664, 9.329, 6.021], [10.185, 8.838, 5.96], [7.684, 6.596, 5.874], [7.259, 2.282, 8.3], [8.81, 8.557, 11.027], [2.057, 10.131, 5.942], [5.978, 1.662, 7.506], [2.909, 5.402, 11.003], [4.496, 7.517, 11.635], [2.798, 2.373, 8.862], [9.453, 3.037, 5.027], [3.985, 9.291, 7.417], [4.941, 5.082, 6.047], [10.263, 0.098, 9.089], [10.035, 4.465, 7.276], [1.264, 8.725, 8.006], [8.048, 9.364, 7.541], [1.68, 3.224, 8.073], [7.469, 8.053, 8.34], [3.54, 9.933, 12.327], [3.594, 7.276, 9.227], [1.948, 9.811, 12.064], [6.226, 5.941, 5.531], [8.746, 0.332, 5.411], [5.278, 4.366, 8.961], [4.061, 6.432, 10.531], [8.416, 2.32, 7.185], [9.227, 0.817, 10.117], [4.147, 3.221, 9.159], [5.539, 1.998, 5.96], [4.389, 0.881, 5.69], [0.675, 6.124, 12.187], [10.185, 8.184, 10.188], [7.854, 1.393, 9.508], [3.386, 0.126, 6.731], [2.208, 1.92, 10.288], [0.584, 4.943, 9.777], [2.026, 5.938, 5.895], [8.202, 3.531, 14.236], [4.755, 9.157, 11.559], [6.766, 3.704, 8.91], [6.88, 1.986, 5.038], [7.811, 8.13, 5.273], [4.512, 8.522, 8.718], [0.859, 4.606, 8.19], [8.846, 10.196, 11.232], [1.075, 2.066, 11.418], [1.22, 8.806, 6.384], [1.362, 5.028, 11.224], [5.298, 5.402, 10.219], [9.922, 4.499, 5.647], [8.8, 5.603, 5.252], [1.813, 5.718, 7.496], [5.887, 7.891, 8.2], [1.286, 7.041, 13.459], [10.029, 2.029, 10.868], [6.121, 9.44, 12.3], [4.932, 5.23, 7.651], [3.539, 5.602, 5.429], [1.815, 9.557, 10.459], [1.252, 0.773, 12.397], [0.9, 5.006, 5.131], [4.748, 9.53, 9.971], [0.641, 9.237, 9.396], [7.709, 8.098, 9.917], [8.503, 7.851, 12.405], [4.967, 3.49, 5.736], [1.839, 7.519, 5.642], [1.295, 8.61, 12.917], [8.409, 1.913, 5.614], [7.998, 6.759, 7.488], [3.024, 1.074, 7.975], [6.319, 4.243, 22.41], [7.431, 2.493, 22.12], [5.226, 9.546, 19.66], [10.152, 9.49, 21.922], [0.868, 7.745, 20.331], [7.761, 0.744, 23.934], [8.587, 0.765, 16.808], [4.952, 0.74, 23.886], [10.151, 2.486, 21.918], [3.655, 9.49, 23.509], [6.119, 2.472, 18.127], [2.183, 9.489, 22.117], [7.432, 9.495, 22.12], [0.616, 7.74, 16.629], [1.067, 0.74, 22.399], [6.173, 4.314, 20.326], [1.069, 7.74, 22.401], [2.51, 7.741, 23.931], [2.51, 0.743, 23.925], [8.907, 2.49, 23.507], [1.069, 4.239, 22.4], [9.833, 2.755, 19.76], [6.257, 0.79, 20.28], [6.608, 6.09, 13.501], [6.32, 7.744, 22.408], [5.809, -0.33, 17.881], [10.404, 6.019, 19.741], [9.09, 0.821, 19.858], [4.903, 9.493, 21.926], [7.209, 5.917, 19.533], [5.203, 4.065, 17.064], [8.906, 9.492, 23.508], [7.763, 4.241, 23.936], [0.254, 0.898, 16.761], [10.204, 0.741, 23.878], [4.953, 4.242, 23.884], [2.181, 5.99, 22.118], [6.316, 0.743, 22.409], [4.991, 2.798, 15.584], [0.819, 6.201, 17.938], [3.655, 5.989, 23.51], [3.653, 2.49, 23.509], [9.75, 9.28, 19.836], [10.15, 5.989, 21.918], [4.953, 7.74, 23.881], [9.103, 7.233, 16.683], [2.51, 4.24, 23.93], [1.236, 3.584, 11.998], [2.626, 7.926, 16.219], [8.909, 5.99, 23.509], [7.763, 7.746, 23.935], [1.052, 0.369, 20.146], [4.991, 2.61, 19.786], [3.801, 0.957, 19.666], [4.902, 5.99, 21.925], [10.205, 4.238, 23.875], [4.902, 2.49, 21.926], [2.182, 2.492, 22.113], [10.205, 7.735, 23.877], [10.252, 9.547, 15.707], [8.794, 7.284, 19.84], [6.587, 5.435, 17.744], [4.893, 8.178, 14.646], [6.673, 8.009, 13.665], [3.964, 3.892, 18.612], [7.431, 5.994, 22.125], [8.49, 9.088, 16.68], [7.519, 0.957, 18.537], [2.184, 0.478, 17.407], [8.039, 9.395, 18.664], [7.4, 9.223, 15.032], [0.85, 4.285, 20.306], [0.258, 1.941, 15.208], [3.71, 7.027, 15.207], [7.318, 3.016, 13.105], [8.502, 5.078, 12.216], [4.385, 0.215, 15.925], [10.53, 2.524, 17.976], [9.448, 4.41, 16.408], [3.308, 6.325, 19.574], [4.941, 4.153, 13.545], [2.408, 0.028, 19.1], [2.811, 6.515, 13.713], [3.346, 8.995, 19.177], [4.325, 5.534, 15.856], [8.868, 4.659, 19.363], [10.671, 9.195, 18.088], [5.976, 7.656, 20.091], [0.407, 6.775, 14.754], [8.76, 0.976, 13.945]]}, "run_times": ["melt and quench of 2 cells with the learned potential PET-MAD, 64 runs (162 atoms): 2,371 to 5,927 s each on 4 vCPUs (AMD EPYC, Intel Xeon).", "r²SCAN relaxation, 126 runs (162 atoms): 121 to 983 s each on 16 vCPUs (AMD EPYC, Intel Xeon).", "HSE06 single point, 4 runs (162 atoms): 377 to 1,024 s each on 16 vCPUs (AMD EPYC, Intel Xeon).", "r²SCAN relaxation (162 atoms): 635 s on 16 vCPUs (AMD EPYC)."]}